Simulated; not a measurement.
{"formula": "Na2Sb4O7", "space_group": "C2/c", "property": "point defect", "of": {"defect": "Te on Sb's site", "site": ["Sb", "8f", 0.214, 0.4318, 0.2758]}, "method": {"name": "r²SCAN supercell at one k-point, searched from several starting structures in PBEsol, relaxed in VASP, given its energies by single points in our DFT code, corrected for its size, and set against HSE06's band edges", "program": "VASP 6.6.1 for the supercells' structures, with our DFT code for their energies, our DFT code for the band edges and the permittivity, and pydefect 0.10.1 for the correction", "known_error": "Twenty donors' levels were 0.15 eV from measured ones on average, but the seven deeper than 0.1 eV were 0.4 off and the worst 1.4; formation energies were 0.5 eV off for Schottky and Frenkel pairs, nearly all in halides, and a like calculation of neutral oxygen vacancies was 0.8 eV off. All those tests but the oxygen vacancies' had VASP's energies for the supercells, and not our DFT code's. The cells weren't relaxed again in our DFT code, which would usually change the energies only slightly. A capture's relaxation and emission peak are more sensitive to that."}, "notes": ["The remaining notes are on the crystal's structure and ground state.", "The gap in r²SCAN is typically 20 to 30% too narrow, by our tests."], "caution": "Some of these results are doubtful; see the notes after them.", "values": {"host_band_gap_eV": 4.04, "stable_charges": [1, -3], "transition_levels": [{"charges": "+1/-3", "above_valence_band_eV": 2.75, "below_conduction_band_eV": 1.29}], "formation_energy_with_fermi_level_at_valence_band_top_eV": {"+1": -0.67, "0": 2.57, "-1": 5.03, "-2": 7.79, "-3": 10.34}, "formation_energy_with_fermi_level_in_mid_gap_eV": 1.35, "growth_for_these_energies": {"favours_the_defect": "most", "chemical_potentials_from_elements_at_0_K_eV": {"Te": -0.13, "Sb": -0.12}, "in_equilibrium_with": ["solid NaSb₅O₈ from the Materials Project", "solid NaSbO₃ from the Materials Project", "solid Sb₂Te₃ from the Materials Project"]}, "capture_of_a_carrier": {"charge_before": -3, "captures": "hole", "zero_phonon_line_eV": 2.55, "relaxation_energy_eV": 0.91, "mean_phonon_energy_meV": 31, "huang_rhys_factor": null, "classical_barrier_to_nonradiative_capture_eV": 0.73, "emission_peak_if_radiative_eV": 1.63, "emission_width_at_300_K_eV": 0.54}}, "structure": {"cell": {"a": 11.259, "b": 16.712, "c": 5.688, "beta": 117}, "sites": [["Na", "8f", 0.0801, 0.0931, 0.0731], ["Sb", "8f", 0.1421, 0.2453, 0.682], ["Sb", "8f", 0.214, 0.4318, 0.2758], ["O", "4e", 0, 0.8044, 0.25], ["O", "8f", 0.1357, 0.1357, 0.4932], ["O", "8f", 0.2067, 0.3158, 0.0422], ["O", "8f", 0.1935, 0.0131, 0.8996]], "relaxed_in": "r²SCAN", "starting_structure": "a measured one from the Crystallography Open Database"}, "ground_state": {"method": "r²SCAN", "program": "our DFT code", "energy_above_hull_meV_per_atom": 0, "magnetic_order": "none"}, "notes_on_the_results": {"notes": ["Charges from +1 to −3 were calculated, in a supercell of 52 atoms whose images lie 10.2 Å apart. There, at one mean-value k-point, away from Γ, VASP relaxed 18 defect structures with PBEsol, and then, with r²SCAN, the best at each charge that the defect held. A relaxation stops, often at its first step in the second functional, once it is predicted to gain under 4 meV more in the first or 8 meV in the second, and that gain is counted. One that runs out of steps may have up to 50 meV left. The size correction (after Kumagai and Oba) uses a static permittivity of 9 to 22 by axis. Of two sites it is on the one that is lowest at a charge of +1, by 0.17 eV in PBEsol. Its other charges were started only there, and on another site its levels may differ.", "Aligned by the mean electrostatic potential, HSE06's valence-band top lies 0.45 eV below r²SCAN's, and its conduction-band bottom 0.24 eV above r²SCAN's, whose gap is 3.35 eV with the supercell's settings. These values leave out spin–orbit coupling, which hardly changes the ground state's gap. Unless it is said below, a deep level stays put while those edges move, so its depth changes by that edge's shift.", "The formation energies and levels are from single points in our DFT code with r²SCAN, at the same k-point, on the structures that VASP relaxed: the perfect cell's and the defect's at charges of +1, 0, −1, −2 and −3. The elements' energies are our DFT code's too, as the chemical potentials are. The structures, the spins, the orbitals that decide which states count and the relaxation that follows a capture are VASP's. So are r²SCAN's own gap and band edges above, and the energy by which the perfect crystal traps a carrier, which therefore compares only roughly with the energies here.", "The level (+1/−3) takes more than one electron at once (negative U), and there the charge 0 lies 0.49 eV higher, −1 lies 0.19 eV higher and −2 lies 0.20 eV higher.", "At a charge of +1, it has 4 O at 1.88 to 2.17 Å, where Sb had 4 O at 1.96 to 2.33 Å. At a charge of −3, it has 1 O at 2.09 Å, where Sb had 4 O at 1.96 to 2.33 Å (of which 3 O are now 3.41 to 3.96 Å away), and lies 1.3 Å off the site, and one O atom has moved 1.4 Å away from the defect's site.", "At a charge of −1 it or the atoms near it can rearrange, but the best such structure that was found misses being stable by 0.19 eV where it comes nearest: it has 3 O at 1.96 to 2.28 Å, where Sb had 4 O at 1.96 to 2.33 Å (of which 1 O is now 3.21 Å away), and lies 0.4 Å off the site, and one O atom has moved 1.1 Å away from the defect's site.", "At a charge of −3 the defect can capture a hole from the valence-band top, which frees 2.55 eV. The atoms then move, by 9.5 amu^½ Å in mass-weighted distance, and give 0.91 eV to phonons, so the emission peaks at 1.63 eV. Of that relaxation, 0.35 eV is the correction for the cell's size, mostly for the ions' polarisation beyond it. The motion and its forces are only those within the cell. By the forces that set off that motion, the phonons' mean energy is 31 meV, and so the Huang–Rhys factor is 29. That makes the band 0.40 eV wide at half its height in the cold, and 0.54 eV at 300 K. The two states' parabolas cross 0.73 eV up, which is the classical barrier to capture without light. Any error in HSE06's gap passes into these energies. This capture is at the level (−2/−3), 2.55 eV above the valence-band top and 1.49 eV below the conduction-band bottom. That isn't among the levels above, since the state at a charge of −2 misses being stable by 0.20 eV where it comes nearest. In that state, with one unpaired electron and 60% of the atoms' spin on one Te, it has 1 O at 2.00 Å, where Sb had 4 O at 1.96 to 2.33 Å (of which 3 O are now 2.59 to 3.72 Å away), and lies 1.1 Å off the site, and one O atom has moved 1.4 Å away from the defect's site. Stiff modes rule the phonons' mean energy, and far softer ones the atoms' motion, so that Huang–Rhys factor can't be trusted. The hole is taken from its band's edge, though by this method it first traps itself in this crystal, by 0.67 eV, which would lower the zero-phonon line by as much. In our tests in GaN, this method's emission peaks were 0.15 to 0.9 eV too low.", "O₂ is taken as no richer than at 1000 K and 1 bar, and all else is at 0 K. With the Fermi level less than 0.67 eV above the valence-band top, or less than 0.59 eV below the conduction-band bottom, its energy is below zero, so it would form until it had pushed the Fermi level back.", "Only the nearest neighbours are listed, so longer bonds may be left out. HSE06 often makes so wide a gap too narrow, by a few tenths of an eV or, in the widest, by over 2 eV, so levels may lie further from one edge or both than is given, and one just inside the true gap may be missed. The edges' error also passes into the formation energies of charged states, and of those with a shallow or localised carrier."]}, "run_times": {"this_property": ["Our DFT code, r²SCAN single point (26 atoms, 24 k-points): 17 s on 4 vCPUs (Intel Xeon).", "Our DFT code, HSE06 single point with band energies (26 atoms, 18 k-points, bands at 3 k-points): 2.5 min on 16 vCPUs (Intel Xeon).", "Our DFT code, r²SCAN single point with band energies (26 atoms, 45 k-points, bands at 4 k-points): 13 s on 16 vCPUs (Intel Xeon).", "Our DFT code, r²SCAN DFPT Γ-point phonons, permittivity and Born charges with their ground state (26 atoms, 24 k-points, further k-points of its own for the field's response): 2.4 min on 16 vCPUs (Intel Xeon).", "pydefect, finite-size charge corrections, 21 runs: 1 to 2 s each on 4 vCPUs (AMD EPYC), summing to 40 s.", "Our DFT code, r²SCAN single point, 6 runs (52 atoms, 1 k-point): from 16 s (charged cell) to 42 s (spin-polarised, charged cell) on 4 vCPUs (Intel Xeon), summing to 2.6 min.", "Its runs, timed or not, include those on the perfect crystal, and any on an element, but not those behind its hull of competing phases."]}}